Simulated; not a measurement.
{"formula": "BaAg(SO4)2", "space_group": "C2/m", "property": "Bader charges", "method": {"name": "r²SCAN, with Bader's analysis of the density", "program": "our DFT code", "known_error": "In our tests on over 100 crystals, our DFT code's and VASP's mean charges of an element differed by 0.01 e in the median, and by about 0.3 e at most, in perchlorates, where our DFT code's match a calculation with all the electrons."}, "notes": ["Sites are numbered by element in the order of the structure's list, and are given only where an element's atoms differ by 0.05 e or more.", "A Bader charge is not an oxidation state: in a salt it's usually smaller, and in an alloy it also counts how the atoms share the space.", "Our own script averages the atoms' charges, and gives any maximum of the density on a bond between two like atoms of a non-metal or metalloid to those atoms.", "The remaining notes are on the crystal's structure and ground state.", "r²SCAN can choose the wrong magnetic order, or give one to a crystal that really has none."], "caution": "The crystal's structure or ground state is in some doubt; see the notes after the results.", "structure": {"cell": {"a": 8.626, "b": 5.254, "c": 8.009, "beta": 92.51}, "sites": [["Ag", "2a", 0, 0, 0], ["Ba", "2c", 0, 0, 0.5], ["S", "4i", 0.3878, 0, 0.7776], ["O", "4i", 0.276, 0, 0.9053], ["O", "4i", 0.321, 0, 0.6029], ["O", "8j", 0.0087, 0.2694, 0.2082]], "relaxed_in": "r²SCAN", "starting_structure": "a calculated one, made by putting other elements into a structure from the Materials Project or the Crystallography Open Database and relaxing it with the learned potential PET-OMat"}, "values": {"mean_charges_e": {"Ag": 1.19, "Ba": 1.74, "S": 4.05, "O": -1.38}, "charges_of_unlike_sites_e": {"O1": -1.39, "O2": -1.43, "O3": -1.34}, "mean_basin_volumes_Å3": {"Ag": 15.8, "Ba": 25.4, "S": 3.7, "O": 15.9}}, "ground_state": {"method": "r²SCAN", "program": "our DFT code", "energy_above_hull_meV_per_atom": 43, "magnetic_order": "antiferromagnetic"}, "notes_on_the_results": {"notes": ["The basins leave out 3% of the cell, where the density is under 0.001 electrons per bohr³.", "The remaining notes are on the crystal's structure and ground state.", "Without a U, the gap in r²SCAN of a compound with moments on an open d shell can be several times too narrow."]}, "run_times": {"this_property": ["Our DFT code, r²SCAN single point with Bader charges (24 atoms, 112 k-points, spin-polarised): 37 s on 16 vCPUs (AMD EPYC)."]}}